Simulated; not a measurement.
{"formula": "Hf2TaC3", "space_group": "Pnma", "property": "optical response and colour of a metal", "method": {"name": "r²SCAN", "program": "dft", "known_error": "In our tests on 21 metals, its reflectance near 633 nm missed the measured one by 4 percentage points in the median, but by 19 to 28 in copper, TiN and AuAl₂, and in an earlier test by 38 in VN."}, "notes": ["The spectrum is that of independent particles, without local fields or spin–orbit coupling. The free electrons' damping isn't calculated, but taken as 0.1 eV. The transitions between bands are smeared by 0.1 eV, and their lifetimes, which would smooth peaks and dips, are left out.", "A reflectance is a flat surface's at normal incidence, and the colour is that of its mirror reflection in daylight. They and ε are means over polarisations. The film is free-standing and has that mean ε, and the sunlight is AM1.5G. The sphere is far smaller than the wavelength, and a value for a range is a mean over photon energy. The dip is the lowest clear local minimum from 390 to 750 nm, and its place is only rough.", "The lowest plasmon is taken as the first energy at which ε₁ rises through zero with an ε₂ under 2, or under 5 if that zero is sharp. The strongest peak of energy loss can lie far higher. Over 8 eV ε₁ often grazes zero, so the plasmon can be many eV wide, and another zero could have counted. Its energy hasn't been tested against measurement."], "values": {"unscreened_plasma_energy_of_free_electrons_eV": 5.13, "least_unscreened_plasma_energy_over_polarisations_eV": 4.91, "polarisation_of_plasmon_and_onset": "none, as they are those of the mean ε", "lowest_plasmon_eV": 22.51, "interband_onset_eV": null, "reflectance_percent": {"450 nm": 37, "550 nm": 31, "633 nm": 26, "650 nm": 26}, "permittivity_at_633_nm": {"ε1": 4.4, "ε2": 5.8}, "dip_in_reflectance": {"wavelength_nm": 660, "reflectance_percent": 26}, "interband_ε2": {"0.5 eV": 44, "0.75 eV": 15, "1 eV": 8.6, "1.25 eV": 6.2, "1.5 eV": 5.3, "2 eV": 5.5, "3 eV": 11, "5 eV": 12}, "colour_CIELAB": {"L*": 62, "a*": -3, "b*": -9, "C*": 9}, "sunlight_absorbed_by_an_opaque_piece_percent": 49, "daylight_through_a_10_nm_film_percent": 49, "width_of_hyperbolic_range_eV": 0.0, "absorption_of_a_small_sphere_in_water_um2_per_um3": {"400 to 700 nm": 12, "700 to 1350 nm": 14}, "mean_interband_ε2_from_800_to_2500_nm": 12}, "structure": {"cell": {"a": 6.466, "b": 4.574, "c": 9.7}, "sites": [["Hf", "4c", 0.124, 0.25, 0.249], ["Hf", "4c", 0.1264, 0.25, 0.9169], ["Ta", "4c", 0.1247, 0.25, 0.5841], ["C", "4c", 0.37, 0.25, 0.4191], ["C", "4c", 0.3753, 0.25, 0.7502], ["C", "4c", 0.3791, 0.25, 0.081]], "relaxed_in": "r²SCAN", "starting_structure": "a calculated one from the Alexandria database"}, "ground_state": {"method": "r²SCAN", "program": "dft", "energy_above_hull_meV_per_atom": 9, "magnetic_order": "none"}, "notes_on_the_results": {"notes": ["The free electrons' plasma energy is 5.13 eV (5.1 along a, 5.4 along b and 4.9 along c). The mean ε₁ first rises through zero at 1.67 eV, but with an ε₂ of 5.7 that is too damped to count as a plasmon. The lowest zero that is sharp, or has little loss, is the plasmon at 22.51 eV.", "Up to 8 eV, the mean ε₂ of the transitions between bands has a local peak of 12 at 5.0 eV. It is already over 1 at 0.3 eV, the lowest energy that is looked at, so no onset is given. A clear window, in which it stays under 1 just above the plasmon, is looked for only where the plasmon lies under 5 eV.", "Between 0.5 and 5 eV, a small sphere of it in water absorbs with its most prominent peak at 1.54 eV, where its cross-section for each volume is 27 μm² per μm³ and ε is −2.9 + 5.6i for the polarisation that absorbs most. By 5 eV that cross-section has risen further, to 34. The sphere's plasmon needs ε₁ near −3.5 and a small ε₂.", "From 6.03 eV to 6.24 eV, ε₁ is negative for one polarisation and positive for another, and that is the widest of several such stretches. But to count as hyperbolic it has to be larger in size than ε₂ in both, and no such range is 0.05 eV wide. Within that stretch it comes nearest at 6.12 eV, where ε is −0.07 + 8.8i along a, 0.94 + 9.0i along b and −0.19 + 8.7i along c."]}, "run_times": {"this_property": ["r²SCAN single point with independent-particle optics (24 atoms, 210 k-points, 152 empty bands): 2.4 h on 16 vCPUs (AMD EPYC)."]}}